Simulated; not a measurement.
{"series": "Ions by the loss of H from GaH2X, in the gas", "what_changes": "the ligand X", "about": "These values are gathered from the members' own records, and the series may have further members that aren't given here. A pair of members is compared in the methods that have both. The methods disagree on it if two put it in opposite orders, each by more than any stated margin, and it's otherwise too close to tell if one is within that margin. Signs are counted likewise. A percentage is null where the mean size is within the margin. Agreement between methods doesn't show that they're right.", "quantities": [{"quantity": "the threshold at 0 K of dissociative attachment, with the electron on what is lost, in eV", "methods_and_checks": ["A threshold is the least energy that an electron has to bring for the parts at rest, with no barrier or resonance calculated, and a negative one means that the step gives out energy. Single points in PySCF, in a triple-zeta basis with diffuse functions (quadruple zeta for CCSD(T)), on ωB97X-D3(BJ) structures, with a shared spin–orbit shift and, unless the value is vertical, zero-point energy. A member may never have been made. Each ion has the lowest form that any start reached. Other isomers weren't searched for, and may lie lower. Thresholds of attachment aren't checked against measurements."], "members": [{"member": "e⁻ + GaH3 → GaH2 + H⁻ (X = H)", "ωB97M-V": 2.64, "PBE0-D3(BJ)": 2.69, "r²SCAN-D4": 2.63, "B2GP-PLYP-D3(BJ)": 2.85, "CCSD(T)": 2.72}, {"member": "e⁻ + GaH2Me → GaHMe + H⁻ (X = Me)", "ωB97M-V": 2.65, "PBE0-D3(BJ)": 2.7, "r²SCAN-D4": 2.63, "B2GP-PLYP-D3(BJ)": 2.85, "CCSD(T)": 2.73}, {"member": "e⁻ + GaH2Et → GaHEt + H⁻ (X = Et)", "ωB97M-V": 2.64, "PBE0-D3(BJ)": 2.68, "r²SCAN-D4": 2.62, "B2GP-PLYP-D3(BJ)": 2.83, "CCSD(T)": 2.71}, {"member": "e⁻ + GaH2Ph → GaHPh + H⁻ (X = Ph)", "ωB97M-V": 2.7, "PBE0-D3(BJ)": 2.73, "r²SCAN-D4": 2.68, "B2GP-PLYP-D3(BJ)": 2.88, "CCSD(T)": 2.77}, {"member": "e⁻ + GaH2(SiMe3) → GaH(SiMe3) + H⁻ (X = SiMe3, trimethylsilyl)", "ωB97M-V": 2.53, "PBE0-D3(BJ)": 2.57, "r²SCAN-D4": 2.52, "B2GP-PLYP-D3(BJ)": 2.71, "CCSD(T)": 2.6}, {"member": "e⁻ + GaH2F → GaHF + H⁻ (X = F)", "ωB97M-V": 2.55, "PBE0-D3(BJ)": 2.6, "r²SCAN-D4": 2.53, "B2GP-PLYP-D3(BJ)": 2.76, "CCSD(T)": 2.65}, {"member": "e⁻ + GaH2Cl → GaHCl + H⁻ (X = Cl)", "ωB97M-V": 2.54, "PBE0-D3(BJ)": 2.59, "r²SCAN-D4": 2.52, "B2GP-PLYP-D3(BJ)": 2.74, "CCSD(T)": 2.63}, {"member": "e⁻ + GaH2Br → GaHBr + H⁻ (X = Br)", "ωB97M-V": 2.51, "PBE0-D3(BJ)": 2.56, "r²SCAN-D4": 2.49, "B2GP-PLYP-D3(BJ)": 2.7, "CCSD(T)": 2.6}, {"member": "e⁻ + GaH2I → GaHI + H⁻ (X = I)", "ωB97M-V": 2.48, "PBE0-D3(BJ)": 2.52, "r²SCAN-D4": 2.45, "B2GP-PLYP-D3(BJ)": 2.66, "CCSD(T)": 2.56}, {"member": "e⁻ + GaH2(NH2) → GaH(NH2) + H⁻ (X = NH2, amido)", "ωB97M-V": 2.71, "PBE0-D3(BJ)": 2.75, "r²SCAN-D4": 2.69, "B2GP-PLYP-D3(BJ)": 2.9, "CCSD(T)": 2.78}, {"member": "e⁻ + GaH2(NHMe) → GaH(NHMe) + H⁻ (X = NHMe, methylamido)", "ωB97M-V": 2.72, "PBE0-D3(BJ)": 2.76, "r²SCAN-D4": 2.69, "B2GP-PLYP-D3(BJ)": 2.91, "CCSD(T)": 2.79}, {"member": "e⁻ + GaH2(NHtBu) → GaH(NHtBu) + H⁻ (X = NHtBu, tert-butylamido)", "ωB97M-V": 2.7, "PBE0-D3(BJ)": 2.73, "r²SCAN-D4": 2.66, "B2GP-PLYP-D3(BJ)": 2.88, "CCSD(T)": 2.77}, {"member": "e⁻ + GaH2(NMe2) → GaH(NMe2) + H⁻ (X = NMe2, dimethylamido)", "ωB97M-V": 2.72, "PBE0-D3(BJ)": 2.76, "r²SCAN-D4": 2.69, "B2GP-PLYP-D3(BJ)": 2.91, "CCSD(T)": 2.79}, {"member": "e⁻ + GaH2(NEtMe) → GaH(NEtMe) + H⁻ (X = NEtMe, ethylmethylamido)", "ωB97M-V": 2.71, "PBE0-D3(BJ)": 2.74, "r²SCAN-D4": 2.67, "B2GP-PLYP-D3(BJ)": 2.9, "CCSD(T)": 2.79}, {"member": "e⁻ + GaH2(NEt2) → GaH(NEt2) + H⁻ (X = NEt2, diethylamido)", "ωB97M-V": 2.71, "PBE0-D3(BJ)": 2.74, "r²SCAN-D4": 2.66, "B2GP-PLYP-D3(BJ)": 2.9, "CCSD(T)": 2.78}, {"member": "e⁻ + GaH2(NiPr2) → GaH(NiPr2) + H⁻ (X = NiPr2, diisopropylamido)", "ωB97M-V": 2.71, "PBE0-D3(BJ)": 2.73, "r²SCAN-D4": 2.66, "B2GP-PLYP-D3(BJ)": 2.88}, {"member": "e⁻ + GaH2(hmds) → GaH(hmds) + H⁻ (X = hmds, bis(trimethylsilyl)amido)", "ωB97M-V": 2.62, "PBE0-D3(BJ)": 2.65, "r²SCAN-D4": 2.57, "B2GP-PLYP-D3(BJ)": 2.8}, {"member": "e⁻ + GaH2(OH) → GaH(OH) + H⁻ (X = OH, hydroxo)", "ωB97M-V": 2.57, "PBE0-D3(BJ)": 2.62, "r²SCAN-D4": 2.54, "B2GP-PLYP-D3(BJ)": 2.77, "CCSD(T)": 2.67}, {"member": "e⁻ + GaH2(OMe) → GaH(OMe) + H⁻ (X = OMe, methoxo)", "ωB97M-V": 2.6, "PBE0-D3(BJ)": 2.63, "r²SCAN-D4": 2.56, "B2GP-PLYP-D3(BJ)": 2.79, "CCSD(T)": 2.68}, {"member": "e⁻ + GaH2(OEt) → GaH(OEt) + H⁻ (X = OEt, ethoxo)", "ωB97M-V": 2.6, "PBE0-D3(BJ)": 2.63, "r²SCAN-D4": 2.56, "B2GP-PLYP-D3(BJ)": 2.79, "CCSD(T)": 2.69}, {"member": "e⁻ + GaH2(OiPr) → GaH(OiPr) + H⁻ (X = OiPr, isopropoxo)", "ωB97M-V": 2.6, "PBE0-D3(BJ)": 2.63, "r²SCAN-D4": 2.56, "B2GP-PLYP-D3(BJ)": 2.8, "CCSD(T)": 2.7}, {"member": "e⁻ + GaH2(OtBu) → GaH(OtBu) + H⁻ (X = OtBu, tert-butoxo)", "ωB97M-V": 2.57, "PBE0-D3(BJ)": 2.6, "r²SCAN-D4": 2.52, "B2GP-PLYP-D3(BJ)": 2.76, "CCSD(T)": 2.66}, {"member": "e⁻ + GaH2(OSiMe3) → GaH(OSiMe3) + H⁻ (X = OSiMe3, trimethylsiloxo)", "ωB97M-V": 2.56, "PBE0-D3(BJ)": 2.6, "r²SCAN-D4": 2.52, "B2GP-PLYP-D3(BJ)": 2.75, "CCSD(T)": 2.65}, {"member": "e⁻ + GaH2(SMe) → GaH(SMe) + H⁻ (X = SMe, methanethiolato)", "ωB97M-V": 2.61, "PBE0-D3(BJ)": 2.64, "r²SCAN-D4": 2.58, "B2GP-PLYP-D3(BJ)": 2.78, "CCSD(T)": 2.68}], "agreement": {"margin": 0.05, "all methods": {"on_each_member's_sign": {"agree": 24, "disagree": 0}, "on_each_pair's_order": {"agree": 148, "disagree": 0, "too_close_to_tell": 128}}, "PBE0-D3(BJ) against ωB97M-V": {"on_each_member's_sign": {"agree": 24, "disagree": 0}, "on_each_pair's_order": {"agree": 160, "disagree": 0, "too_close_to_tell": 116}, "mean_difference": 0.0375, "mean_absolute_difference_as_percent_of_the_mean_size": 1.4, "mean_absolute_difference_in_changes_between_members_as_percent_of_their_mean_size": 11.5}, "r²SCAN-D4 against ωB97M-V": {"on_each_member's_sign": {"agree": 24, "disagree": 0}, "on_each_pair's_order": {"agree": 155, "disagree": 0, "too_close_to_tell": 121}, "mean_difference": -0.0312, "mean_absolute_difference_as_percent_of_the_mean_size": 1.2, "mean_absolute_difference_in_changes_between_members_as_percent_of_their_mean_size": 16.7}, "B2GP-PLYP-D3(BJ) against ωB97M-V": {"on_each_member's_sign": {"agree": 24, "disagree": 0}, "on_each_pair's_order": {"agree": 161, "disagree": 0, "too_close_to_tell": 115}, "mean_difference": 0.19, "mean_absolute_difference_as_percent_of_the_mean_size": 7.2, "mean_absolute_difference_in_changes_between_members_as_percent_of_their_mean_size": 13.2}, "CCSD(T) against ωB97M-V": {"on_each_member's_sign": {"agree": 22, "disagree": 0}, "on_each_pair's_order": {"agree": 141, "disagree": 0, "too_close_to_tell": 90}, "mean_difference": 0.0809, "mean_absolute_difference_as_percent_of_the_mean_size": 3.1, "mean_absolute_difference_in_changes_between_members_as_percent_of_their_mean_size": 14.1}}}, {"quantity": "the threshold at 0 K of dissociative ionisation, in eV", "methods_and_checks": ["A threshold is the least energy that an electron has to bring for the parts at rest, with no barrier or resonance calculated, and a negative one means that the step gives out energy. Single points in PySCF, in a triple-zeta basis with diffuse functions (quadruple zeta for CCSD(T)), on ωB97X-D3(BJ) structures, with a shared spin–orbit shift and, unless the value is vertical, zero-point energy. A member may never have been made. Each ion has the lowest form that any start reached. Other isomers weren't searched for, and may lie lower. The check that follows covers only the members that are marked as within it. On 16 measured thresholds of dissociative ionisation (of halomethanes, three hydrides and three carbonyls), ωB97M-V is off by a mean of 0.25 eV (2.1%), which passes the limit of 3% that was set beforehand, as do its trends."], "members": [{"member": "e⁻ + GaH3 → GaH2⁺ + H + 2 e⁻ (X = H)", "ωB97M-V": 10.36, "PBE0-D3(BJ)": 10.32, "r²SCAN-D4": 10.47, "B2GP-PLYP-D3(BJ)": 10.31, "CCSD(T)": 10.44}, {"member": "e⁻ + GaH2Me → GaHMe⁺ + H + 2 e⁻ (X = Me)", "ωB97M-V": 9.8, "PBE0-D3(BJ)": 9.71, "r²SCAN-D4": 9.85, "B2GP-PLYP-D3(BJ)": 9.73, "CCSD(T)": 9.89}, {"member": "e⁻ + GaH2Et → GaHEt⁺ + H + 2 e⁻ (X = Et)", "ωB97M-V": 9.69, "PBE0-D3(BJ)": 9.59, "r²SCAN-D4": 9.73, "B2GP-PLYP-D3(BJ)": 9.61, "CCSD(T)": 9.78}, {"member": "e⁻ + GaH2Ph → GaHPh⁺ + H + 2 e⁻ (X = Ph)", "ωB97M-V": 9.7, "PBE0-D3(BJ)": 9.57, "r²SCAN-D4": 9.7, "B2GP-PLYP-D3(BJ)": 9.6, "CCSD(T)": 9.79}, {"member": "e⁻ + GaH2(SiMe3) → GaH(SiMe3)⁺ + H + 2 e⁻ (X = SiMe3, trimethylsilyl)", "ωB97M-V": 9.1, "PBE0-D3(BJ)": 9.02, "r²SCAN-D4": 9.17, "B2GP-PLYP-D3(BJ)": 9.03, "CCSD(T)": 9.22}, {"member": "e⁻ + GaH2F → GaHF⁺ + H + 2 e⁻ (X = F)", "ωB97M-V": 11.23, "PBE0-D3(BJ)": 11.17, "r²SCAN-D4": 11.29, "B2GP-PLYP-D3(BJ)": 11.18, "CCSD(T)": 11.3}, {"member": "e⁻ + GaH2Cl → GaHCl⁺ + H + 2 e⁻ (X = Cl)", "ωB97M-V": 10.81, "PBE0-D3(BJ)": 10.74, "r²SCAN-D4": 10.87, "B2GP-PLYP-D3(BJ)": 10.74, "CCSD(T)": 10.88}, {"member": "e⁻ + GaH2Br → GaHBr⁺ + H + 2 e⁻ (X = Br)", "ωB97M-V": 10.65, "PBE0-D3(BJ)": 10.57, "r²SCAN-D4": 10.69, "B2GP-PLYP-D3(BJ)": 10.56, "CCSD(T)": 10.71}, {"member": "e⁻ + GaH2I → GaHI⁺ + H + 2 e⁻ (X = I)", "ωB97M-V": 10.42, "PBE0-D3(BJ)": 10.32, "r²SCAN-D4": 10.44, "B2GP-PLYP-D3(BJ)": 10.29, "CCSD(T)": 10.43}, {"member": "e⁻ + GaH2(NH2) → GaH(NH2)⁺ + H + 2 e⁻ (X = NH2, amido)", "ωB97M-V": 10.22, "PBE0-D3(BJ)": 10.15, "r²SCAN-D4": 10.29, "B2GP-PLYP-D3(BJ)": 10.17, "CCSD(T)": 10.32}, {"member": "e⁻ + GaH2(NHMe) → GaH(NHMe)⁺ + H + 2 e⁻ (X = NHMe, methylamido)", "ωB97M-V": 10.11, "PBE0-D3(BJ)": 10.02, "r²SCAN-D4": 10.16, "B2GP-PLYP-D3(BJ)": 10.02, "CCSD(T)": 10.18}, {"member": "e⁻ + GaH2(NMe2) → GaH(NMe2)⁺ + H + 2 e⁻ (X = NMe2, dimethylamido)", "ωB97M-V": 10.02, "PBE0-D3(BJ)": 9.92, "r²SCAN-D4": 10.05, "B2GP-PLYP-D3(BJ)": 9.91, "CCSD(T)": 10.08}, {"member": "e⁻ + GaH2(NEtMe) → GaH(NEtMe)⁺ + H + 2 e⁻ (X = NEtMe, ethylmethylamido)", "ωB97M-V": 9.73, "PBE0-D3(BJ)": 9.62, "r²SCAN-D4": 9.71, "B2GP-PLYP-D3(BJ)": 9.66, "CCSD(T)": 9.81}, {"member": "e⁻ + GaH2(NiPr2) → GaH(NiPr2)⁺ + H + 2 e⁻ (X = NiPr2, diisopropylamido)", "ωB97M-V": 9.31, "PBE0-D3(BJ)": 9.17, "r²SCAN-D4": 9.25, "B2GP-PLYP-D3(BJ)": 9.23}, {"member": "e⁻ + GaH2(hmds) → GaH(hmds)⁺ + H + 2 e⁻ (X = hmds, bis(trimethylsilyl)amido)", "ωB97M-V": 9.21, "PBE0-D3(BJ)": 9.06, "r²SCAN-D4": 9.14, "B2GP-PLYP-D3(BJ)": 9.13}, {"member": "e⁻ + GaH2(OH) → GaH(OH)⁺ + H + 2 e⁻ (X = OH, hydroxo)", "ωB97M-V": 10.58, "PBE0-D3(BJ)": 10.51, "r²SCAN-D4": 10.64, "B2GP-PLYP-D3(BJ)": 10.51, "CCSD(T)": 10.66}, {"member": "e⁻ + GaH2(OMe) → GaH(OMe)⁺ + H + 2 e⁻ (X = OMe, methoxo)", "ωB97M-V": 10.42, "PBE0-D3(BJ)": 10.34, "r²SCAN-D4": 10.45, "B2GP-PLYP-D3(BJ)": 10.31, "CCSD(T)": 10.46}, {"member": "e⁻ + GaH2(OEt) → GaH(OEt)⁺ + H + 2 e⁻ (X = OEt, ethoxo)", "ωB97M-V": 10.24, "PBE0-D3(BJ)": 10.14, "r²SCAN-D4": 10.24, "B2GP-PLYP-D3(BJ)": 10.16, "CCSD(T)": 10.31}, {"member": "e⁻ + GaH2(OiPr) → GaH(OiPr)⁺ + H + 2 e⁻ (X = OiPr, isopropoxo)", "ωB97M-V": 10.14, "PBE0-D3(BJ)": 10.03, "r²SCAN-D4": 10.12, "B2GP-PLYP-D3(BJ)": 10.06, "CCSD(T)": 10.21}, {"member": "e⁻ + GaH2(OtBu) → GaH(OtBu)⁺ + H + 2 e⁻ (X = OtBu, tert-butoxo)", "ωB97M-V": 10.01, "PBE0-D3(BJ)": 9.89, "r²SCAN-D4": 9.97, "B2GP-PLYP-D3(BJ)": 9.94, "CCSD(T)": 10.09}, {"member": "e⁻ + GaH2(OSiMe3) → GaH(OSiMe3)⁺ (rearranged) + H + 2 e⁻ (X = OSiMe3, trimethylsiloxo)", "note": "GaH(OSiMe3)⁺ has 1 new Ga–Si contact at a bonding distance (2.61 Å). So this value isn't comparable with an intact ion's.", "ωB97M-V": 10.09, "PBE0-D3(BJ)": 9.95, "r²SCAN-D4": 10.04, "B2GP-PLYP-D3(BJ)": 10.07, "CCSD(T)": 10.21}, {"member": "e⁻ + GaH2(SMe) → GaH(SMe)⁺ + H + 2 e⁻ (X = SMe, methanethiolato)", "ωB97M-V": 10.19, "PBE0-D3(BJ)": 10.1, "r²SCAN-D4": 10.23, "B2GP-PLYP-D3(BJ)": 10.1, "CCSD(T)": 10.27}], "agreement": {"margin": 0.05, "all methods": {"on_each_member's_sign": {"agree": 22, "disagree": 0}, "on_each_pair's_order": {"agree": 213, "disagree": 0, "too_close_to_tell": 18}}, "PBE0-D3(BJ) against ωB97M-V": {"on_each_member's_sign": {"agree": 22, "disagree": 0}, "on_each_pair's_order": {"agree": 215, "disagree": 0, "too_close_to_tell": 16}, "mean_difference": -0.0964, "mean_absolute_difference_as_percent_of_the_mean_size": 1.0, "mean_absolute_difference_in_changes_between_members_as_percent_of_their_mean_size": 5.4}, "r²SCAN-D4 against ωB97M-V": {"on_each_member's_sign": {"agree": 22, "disagree": 0}, "on_each_pair's_order": {"agree": 214, "disagree": 0, "too_close_to_tell": 17}, "mean_difference": 0.0214, "mean_absolute_difference_as_percent_of_the_mean_size": 0.4, "mean_absolute_difference_in_changes_between_members_as_percent_of_their_mean_size": 9.3}, "B2GP-PLYP-D3(BJ) against ωB97M-V": {"on_each_member's_sign": {"agree": 22, "disagree": 0}, "on_each_pair's_order": {"agree": 215, "disagree": 0, "too_close_to_tell": 16}, "mean_difference": -0.0777, "mean_absolute_difference_as_percent_of_the_mean_size": 0.8, "mean_absolute_difference_in_changes_between_members_as_percent_of_their_mean_size": 4.4}, "CCSD(T) against ωB97M-V": {"on_each_member's_sign": {"agree": 20, "disagree": 0}, "on_each_pair's_order": {"agree": 175, "disagree": 0, "too_close_to_tell": 15}, "mean_difference": 0.0765, "mean_absolute_difference_as_percent_of_the_mean_size": 0.8, "mean_absolute_difference_in_changes_between_members_as_percent_of_their_mean_size": 5.0}}}, {"quantity": "the threshold at 0 K of dissociative attachment, with the electron on what remains, in eV", "methods_and_checks": ["A threshold is the least energy that an electron has to bring for the parts at rest, with no barrier or resonance calculated, and a negative one means that the step gives out energy. Single points in PySCF, in a triple-zeta basis with diffuse functions (quadruple zeta for CCSD(T)), on ωB97X-D3(BJ) structures, with a shared spin–orbit shift and, unless the value is vertical, zero-point energy. A member may never have been made. Each ion has the lowest form that any start reached. Other isomers weren't searched for, and may lie lower. Thresholds of attachment aren't checked against measurements."], "members": [{"member": "e⁻ + GaH3 → GaH2⁻ + H (X = H)", "ωB97M-V": 2.22, "PBE0-D3(BJ)": 2.16, "r²SCAN-D4": 2.21, "B2GP-PLYP-D3(BJ)": 2.28, "CCSD(T)": 2.25}, {"member": "e⁻ + GaH2Me → GaHMe⁻ + H (X = Me)", "ωB97M-V": 2.38, "PBE0-D3(BJ)": 2.33, "r²SCAN-D4": 2.37, "B2GP-PLYP-D3(BJ)": 2.4, "CCSD(T)": 2.38}, {"member": "e⁻ + GaH2Et → GaHEt⁻ + H (X = Et)", "ωB97M-V": 2.32, "PBE0-D3(BJ)": 2.27, "r²SCAN-D4": 2.3, "B2GP-PLYP-D3(BJ)": 2.34, "CCSD(T)": 2.31}, {"member": "e⁻ + GaH2Ph → GaHPh⁻ + H (X = Ph)", "ωB97M-V": 2.09, "PBE0-D3(BJ)": 2.06, "r²SCAN-D4": 2.1, "B2GP-PLYP-D3(BJ)": 2.11, "CCSD(T)": 2.08}, {"member": "e⁻ + GaH2(SiMe3) → GaH(SiMe3)⁻ + H (X = SiMe3, trimethylsilyl)", "ωB97M-V": 2.04, "PBE0-D3(BJ)": 1.99, "r²SCAN-D4": 2.04, "B2GP-PLYP-D3(BJ)": 2.06, "CCSD(T)": 2.0}, {"member": "e⁻ + GaH2F → GaHF⁻ + H (X = F)", "ωB97M-V": 1.58, "PBE0-D3(BJ)": 1.55, "r²SCAN-D4": 1.61, "B2GP-PLYP-D3(BJ)": 1.63, "CCSD(T)": 1.65}, {"member": "e⁻ + GaH2Cl → GaHCl⁻ + H (X = Cl)", "ωB97M-V": 1.31, "PBE0-D3(BJ)": 1.29, "r²SCAN-D4": 1.36, "B2GP-PLYP-D3(BJ)": 1.35, "CCSD(T)": 1.37}, {"member": "e⁻ + GaH2Br → GaHBr⁻ + H (X = Br)", "ωB97M-V": 1.19, "PBE0-D3(BJ)": 1.16, "r²SCAN-D4": 1.23, "B2GP-PLYP-D3(BJ)": 1.23, "CCSD(T)": 1.23}, {"member": "e⁻ + GaH2I → GaHI⁻ + H (X = I)", "ωB97M-V": 1.02, "PBE0-D3(BJ)": 1.0, "r²SCAN-D4": 1.07, "B2GP-PLYP-D3(BJ)": 1.07, "CCSD(T)": 1.06}, {"member": "e⁻ + GaH2(NH2) → GaH(NH2)⁻ + H (X = NH2, amido)", "ωB97M-V": 2.25, "PBE0-D3(BJ)": 2.22, "r²SCAN-D4": 2.26, "B2GP-PLYP-D3(BJ)": 2.29, "CCSD(T)": 2.28}, {"member": "e⁻ + GaH2(NHMe) → GaH(NHMe)⁻ + H (X = NHMe, methylamido)", "ωB97M-V": 2.2, "PBE0-D3(BJ)": 2.16, "r²SCAN-D4": 2.19, "B2GP-PLYP-D3(BJ)": 2.25, "CCSD(T)": 2.24}, {"member": "e⁻ + GaH2(NMe2) → GaH(NMe2)⁻ + H (X = NMe2, dimethylamido)", "ωB97M-V": 2.13, "PBE0-D3(BJ)": 2.08, "r²SCAN-D4": 2.12, "B2GP-PLYP-D3(BJ)": 2.18, "CCSD(T)": 2.18}, {"member": "e⁻ + GaH2(NEtMe) → GaH(NEtMe)⁻ + H (X = NEtMe, ethylmethylamido)", "ωB97M-V": 2.11, "PBE0-D3(BJ)": 2.06, "r²SCAN-D4": 2.1, "B2GP-PLYP-D3(BJ)": 2.16, "CCSD(T)": 2.15}, {"member": "e⁻ + GaH2(NiPr2) → GaH(NiPr2)⁻ + H (X = NiPr2, diisopropylamido)", "ωB97M-V": 2.06, "PBE0-D3(BJ)": 2.01, "r²SCAN-D4": 2.04, "B2GP-PLYP-D3(BJ)": 2.1}, {"member": "e⁻ + GaH2(hmds) → GaH(hmds)⁻ + H (X = hmds, bis(trimethylsilyl)amido)", "ωB97M-V": 1.64, "PBE0-D3(BJ)": 1.63, "r²SCAN-D4": 1.67, "B2GP-PLYP-D3(BJ)": 1.69}, {"member": "e⁻ + GaH2(OH) → GaH(OH)⁻ + H (X = OH, hydroxo)", "ωB97M-V": 1.9, "PBE0-D3(BJ)": 1.87, "r²SCAN-D4": 1.92, "B2GP-PLYP-D3(BJ)": 1.95, "CCSD(T)": 1.95}, {"member": "e⁻ + GaH2(OMe) → GaH(OMe)⁻ + H (X = OMe, methoxo)", "ωB97M-V": 1.81, "PBE0-D3(BJ)": 1.77, "r²SCAN-D4": 1.82, "B2GP-PLYP-D3(BJ)": 1.87, "CCSD(T)": 1.87}, {"member": "e⁻ + GaH2(OEt) → GaH(OEt)⁻ + H (X = OEt, ethoxo)", "ωB97M-V": 1.78, "PBE0-D3(BJ)": 1.75, "r²SCAN-D4": 1.8, "B2GP-PLYP-D3(BJ)": 1.84, "CCSD(T)": 1.83}, {"member": "e⁻ + GaH2(OiPr) → GaH(OiPr)⁻ + H (X = OiPr, isopropoxo)", "ωB97M-V": 1.76, "PBE0-D3(BJ)": 1.72, "r²SCAN-D4": 1.77, "B2GP-PLYP-D3(BJ)": 1.81, "CCSD(T)": 1.8}, {"member": "e⁻ + GaH2(OtBu) → GaH(OtBu)⁻ + H (X = OtBu, tert-butoxo)", "ωB97M-V": 1.77, "PBE0-D3(BJ)": 1.73, "r²SCAN-D4": 1.78, "B2GP-PLYP-D3(BJ)": 1.83, "CCSD(T)": 1.82}, {"member": "e⁻ + GaH2(OSiMe3) → GaH(OSiMe3)⁻ + H (X = OSiMe3, trimethylsiloxo)", "ωB97M-V": 1.59, "PBE0-D3(BJ)": 1.58, "r²SCAN-D4": 1.63, "B2GP-PLYP-D3(BJ)": 1.65, "CCSD(T)": 1.63}, {"member": "e⁻ + GaH2(SMe) → GaH(SMe)⁻ + H (X = SMe, methanethiolato)", "ωB97M-V": 1.61, "PBE0-D3(BJ)": 1.57, "r²SCAN-D4": 1.63, "B2GP-PLYP-D3(BJ)": 1.63, "CCSD(T)": 1.63}], "agreement": {"margin": 0.05, "all methods": {"on_each_member's_sign": {"agree": 22, "disagree": 0}, "on_each_pair's_order": {"agree": 208, "disagree": 0, "too_close_to_tell": 23}}, "PBE0-D3(BJ) against ωB97M-V": {"on_each_member's_sign": {"agree": 22, "disagree": 0}, "on_each_pair's_order": {"agree": 209, "disagree": 0, "too_close_to_tell": 22}, "mean_difference": -0.0364, "mean_absolute_difference_as_percent_of_the_mean_size": 2.0, "mean_absolute_difference_in_changes_between_members_as_percent_of_their_mean_size": 3.6}, "r²SCAN-D4 against ωB97M-V": {"on_each_member's_sign": {"agree": 22, "disagree": 0}, "on_each_pair's_order": {"agree": 209, "disagree": 0, "too_close_to_tell": 22}, "mean_difference": 0.0118, "mean_absolute_difference_as_percent_of_the_mean_size": 1.1, "mean_absolute_difference_in_changes_between_members_as_percent_of_their_mean_size": 5.9}, "B2GP-PLYP-D3(BJ) against ωB97M-V": {"on_each_member's_sign": {"agree": 22, "disagree": 0}, "on_each_pair's_order": {"agree": 209, "disagree": 0, "too_close_to_tell": 22}, "mean_difference": 0.0436, "mean_absolute_difference_as_percent_of_the_mean_size": 2.4, "mean_absolute_difference_in_changes_between_members_as_percent_of_their_mean_size": 3.8}, "CCSD(T) against ωB97M-V": {"on_each_member's_sign": {"agree": 20, "disagree": 0}, "on_each_pair's_order": {"agree": 172, "disagree": 0, "too_close_to_tell": 18}, "mean_difference": 0.0325, "mean_absolute_difference_as_percent_of_the_mean_size": 2.1, "mean_absolute_difference_in_changes_between_members_as_percent_of_their_mean_size": 6.7}}}]}